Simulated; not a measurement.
{"formula": "W2CoRh", "space_group": "I4/mmm", "property": "electric field gradients and quadrupole couplings", "method": {"name": "r²SCAN", "program": "dft", "known_error": "In our tests on 74 crystals, none a known magnet or with a U, 83 quadrupole couplings lay typically 10% from the measured ones, but small ones can be far off, and in four salts with nearly degenerate d orbitals Fe's Mössbauer splittings were mostly 1.6 to 3 times too large."}, "notes": ["The gradients are for atoms at rest. Vzz is the tensor's principal value of largest size. A coupling is the size of eQVzz/h, for the isotope's tabulated quadrupole moment Q (Stone, IAEA, INDC(NDS)-0833, 2021).", "Spin–orbit coupling is left out, which can move the gradients at and beside W. In our tests it moved some heavy elements' by next to nothing, and Bi's in Bi₂Se₃ by over half.", "We haven't compared a gradient at W with measurement, so the known error doesn't cover it.", "The gradients are those of the magnetic state, whose order, uneven filling of the orbitals or slight distortion can give a site a gradient or an asymmetry that the structure's symmetry forbids. Where it makes a site's atoms differ, the largest is given. An NQR line leaves out the hyperfine field of that order, which would split it.", "The remaining notes are on the crystal's structure and ground state.", "r²SCAN puts the magnetic metals Cr, Fe and Co too low in energy beside many of their compounds, so one that has been made can seem unstable, most of all where that element is among its competing phases.", "r²SCAN can give a metal moments that are too large, or that the real one lacks, and can choose the wrong order."], "caution": "Some of these results are doubtful; see the notes after them.", "values": {"sites": {"W": {"Vzz_1e21_V_per_m2": 5.41, "asymmetry": 0.0}, "Co": {"Vzz_1e21_V_per_m2": 0.42, "asymmetry": 0.0, "Vzz_axis": "along c", "isotope": "59Co", "quadrupole_coupling_size_MHz": 4.24, "highest_NQR_line_MHz": 0.908}, "Rh": {"Vzz_1e21_V_per_m2": -2.6, "asymmetry": 0.0}}}, "structure": {"cell": {"a": 3.807, "c": 7.661}, "sites": [["W", "4d", 0, 0.5, 0.25], ["Co", "2a", 0, 0, 0], ["Rh", "2b", 0, 0, 0.5]], "relaxed_in": "r²SCAN", "starting_structure": "a calculated one from the Alexandria database"}, "ground_state": {"method": "r²SCAN", "program": "dft", "energy_above_hull_meV_per_atom": 140, "magnetic_order": "antiferromagnetic"}, "notes_on_the_results": {"notes": ["At Co, a coarser mesh of k-points changes the gradient by 20%.", "By Löwdin's projections, Co's d orbitals hold 7.79 electrons, and dxy + dx²−y² − (dxz + dyz)/2 − dz² is +0.07, with z along the axis of Vzz. These counts move charge from anions to cations, so they compare only between sites with like neighbours, and to about 0.03 electron. A positive imbalance makes Vzz more positive, but uneven p orbitals, which aren't counted, often outweigh it.", "At W and Rh, a coarser mesh of k-points may change the gradient by up to a quarter, or by 0.04 × 10²¹ V/m² where it is small."]}, "run_times": {"this_property": ["r²SCAN single point with electric field gradients, 4 runs (8 atoms, spin-polarised): from 29 s (1,690 k-points) to 97 s (3,584 k-points) on 16 vCPUs (Intel Xeon), summing to 3.4 min.", "r²SCAN single point, 2 runs (8 atoms, 1,944 k-points, spin-polarised): 51 to 55 s each on 16 vCPUs (Intel Xeon).", "Together these used 83 vCPU-minutes."]}}